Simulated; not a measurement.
{"formula": "In0.75La1.25O3", "space_group": "Ia-3", "property": "random alloy", "of": {"alloy": "(In1-xLax)2O3", "x": 0.625}, "method": {"name": "r²SCAN on a special quasirandom cell of 120 atoms, at 0 K and without the entropy of mixing; the gap is HSE06's without spin–orbit coupling, self-consistent on one k-point, plus what a dense mesh adds in the end members, and with degenerate band edges averaged", "program": "The DFT code, and icet 4.0 for the arrangement", "known_error": "In our tests on 31 oxides and halides of Zn, Cd, Ga, In, Ge, Sn or Sb, HSE06's gap was nearly always narrower than the measured one, by 0.55 eV on average."}, "notes": ["The distances are means over each shared site's 6 nearest atoms in the structure that is given, and leave out any bond that the cell has formed since.", "In is spread evenly over 2 kinds of site, though real atoms may prefer one.", "The formation energy is relative to double hcp La, tetragonal In and O₂ molecules.", "Our list of phases has no other structure of this formula, so none was compared."], "caution": "Some of these results are doubtful; see the notes after them.", "structure": {"cell": {"a": 10.922}, "sites": [[{"In": 0.375, "La": 0.625}, "8a", 0, 0, 0], [{"In": 0.375, "La": 0.625}, "24d", 0.2764, 0, 0.25], ["O", "48e", 0.1011, 0.1441, 0.6268]], "relaxed_in": "r²SCAN", "starting_structure": "one between the relaxed In2O3 and La2O3, both begun in the structure of In2O3, which is a measured one from the Crystallography Open Database"}, "values": {"band_gap_eV": 3.81, "band_gap_with_spin_orbit_eV": 3.8, "gap_type": null, "bowing_at_this_x_eV": null, "end_members_gaps_in_this_structure_eV": {"In2O3": 2.6, "La2O3": 4.92}, "mixing_energy_meV_per_atom": 79.3, "interaction_parameter_eV_per_shared_site": 0.845, "formation_energy_eV_per_atom": -2.915, "density_g_per_cm3": 6.28, "volume_Å3_per_atom": 16.28, "volume_above_vegards_law_percent": 0.0, "mean_lengths_of_the_given_structures_bonds_Å": {"In–O": 2.27, "La–O": 2.43}}, "ground_state": {"method": "r²SCAN", "program": "dft", "energy_above_hull_meV_per_atom": 104}, "notes_on_the_results": {"notes": ["The cell didn't keep the structure that is given, since its atoms moved up to 0.9 Å from their sites, so its values are those of a distorted form.", "The valence top has only 34% of its weight at H, unlike an end member's, so the gap counts as neither direct nor indirect. It may be narrower in a larger cell.", "The bowing has no value, since a band edge is unlike the end members'. Taken as they stand, the gaps would give 1.24 eV.", "That figure is of the gap from H to Γ, which is 2.74 eV in In2O3 and 4.92 in La2O3.", "Among measured and predicted phases the hull is of LaInO3 (Pnma) and La2O3 (P-3m1), and lies 25 meV per atom below the end members in this structure, from which the mixing energy is taken.", "The structure is the supercell's average, in In2O3's symmetry, and the atoms lie up to 0.94 Å from its sites. A learned potential took the relaxation's first steps, and DFT finished it."]}, "run_times": {"this_property": ["The learned potential PET-MAD, first guess at the structure, which DFT may not use, 2 runs (40 atoms): 12 to 16 s each on 4 vCPUs (Intel Xeon).", "r²SCAN single point, 4 runs (40 atoms): from 15 s (24 k-points) to 81 s (2×2×2 k-mesh, spin-polarised) on 4 vCPUs, summing to 2.7 min.", "r²SCAN single point (40 atoms, 5×5×5 k-mesh): 3 s on one H100 GPU.", "r²SCAN single point, 2 runs (40 atoms): 10 s (4×4×4 k-mesh) and 31 s (3×3×3 k-mesh, spin-polarised) on 16 vCPUs.", "r²SCAN relaxation (40 atoms, 3×3×3 k-mesh, 6 steps): 6 s on one H100 GPU.", "r²SCAN relaxation, 4 runs: from 10 s (40 atoms, 2×2×2 k-mesh, 2 steps) to 19 min (120 atoms, 2×2×2 k-mesh, 9 steps) on 16 vCPUs (AMD EPYC), summing to 22 min.", "r²SCAN single point with band energies (40 atoms, 3×3×3 k-mesh, bands at 25 k-points): 3 s on one H100 GPU.", "r²SCAN single point with band energies, 3 runs (40 atoms): from 14 s (3×3×3 k-mesh, bands at 2 k-points) to 2.5 min (3 k-points, bands at 3 k-points) on 4 vCPUs (Intel Xeon), summing to 3.9 min.", "r²SCAN single point with band energies, 4 runs: from 11 s (40 atoms, 3×3×3 k-mesh, bands at 14 k-points) to 12 min (120 atoms, 1 k-point, bands at 14 k-points) on 16 vCPUs, summing to 13 min.", "The learned potential PET-MAD, relaxations of the shaken end members, with the choice of their supercell (120 atoms): 73 s on 4 vCPUs (Intel Xeon).", "HSE06 single point with band energies (40 atoms, 3×3×3 k-mesh, bands at 3 k-points): 6.0 min on 32 vCPUs (Intel Xeon).", "HSE06 single point with band energies, 3 runs (40 atoms, bands at 3 k-points): from 1.9 min to 5.2 min (both of those: 3 k-points) on 16 vCPUs (Intel Xeon), summing to 11 min.", "icet and the learned potential PET-MAD, search for a special quasirandom structure, and its relaxation to start DFT from (120 atoms): 78 s on 4 vCPUs (Intel Xeon).", "r²SCAN+SOC single point with band energies, 2 runs (40 atoms, 3 k-points, bands at 3 k-points): 5.1 to 34 min each on 4 vCPUs (Intel Xeon).", "HSE06 single point with unfolded bands, 2 runs (120 atoms, 1 k-point): 44 min (bands at 2 k-points) and 55 min (bands at 1 k-point) on 16 vCPUs.", "Together these used 45 vCPU-hours and 11 s of an H100.", "Its runs, timed or not, include those on its pure end members."]}}